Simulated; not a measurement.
{"formula": "Ba2GeP2", "space_group": "P2_1/c", "property": "point defect", "of": {"defect": "As on P's site", "site": ["P", "4e", 0.2446, 0.096, 0.6726]}, "method": {"name": "HSE06 supercell at one k-point, with the atoms held where r²SCAN+rVV10 left them after a search in PBEsol, and corrected for its size", "program": "VASP 6.6.1, with our DFT code for the band gap and the permittivities, and pydefect 0.10.1 for the correction"}, "notes": ["Charges from +2 to −2 were calculated, in a supercell of 60 atoms whose images lie 9.5 Å apart. There, at one mean-value k-point, away from Γ, VASP relaxed 17 defect structures with PBEsol, and then, with r²SCAN+rVV10, the best at each charge that the defect held. A relaxation stops, often at its first step in the second functional, once it is predicted to gain under 4 meV more in the first or 8 meV in the second, and that gain is counted. One that runs out of steps may have up to 50 meV left. The size correction (after Kumagai and Oba) uses a static permittivity of 14.8 to 19.2 by axis. Of two sites it is on the one that is lowest at a charge of 0, by 0.01 eV in PBEsol. Its other charges were started only there, and on another site its levels may differ.", "VASP then ran HSE06 on one of the defect's structures and on the perfect cell, with the atoms held. Those are the states that were stable in r²SCAN or might become so, and the hybrid hasn't tested any other charge. The valence-band top is the perfect cell's highest level, moved by r²SCAN's step from its k-point to the true top, and the gap of 0.9 eV is HSE06's by our DFT code.", "An electron that might trap itself beside it wasn't sought. Only the nearest neighbours are listed, so longer bonds may be left out."], "caution": "The crystal's structure or ground state is in some doubt; see the notes after the results.", "values": {"host_band_gap_eV": 0.94, "stable_charges": [0], "transition_levels": []}, "structure": {"cell": {"a": 8.561, "b": 9.536, "c": 7.493, "beta": 105.97}, "sites": [["Ba", "4e", 0.0077, 0.1427, 0.2611], ["Ba", "4e", 0.4805, 0.6628, 0.0993], ["Ge", "4e", 0.357, 0.0296, 0.9737], ["P", "4e", 0.2369, 0.5988, 0.6582], ["P", "4e", 0.2446, 0.096, 0.6726]], "relaxed_in": "r²SCAN+rVV10", "starting_structure": "a calculated one from the Materials Project"}, "ground_state": {"method": "r²SCAN+rVV10", "program": "our DFT code", "energy_above_hull_meV_per_atom": 0, "magnetic_order": "none"}, "notes_on_the_results": {"notes": ["The defect is neutral at every Fermi level, with no level found in the gap. No positive state was found to be stable in the gap. No negative state was found to be stable in the gap.", "Counting from the valence-band top, the study from r²SCAN+rVV10's energies, in the same gap, has no level in the gap.", "At a charge of 0, it has 1 Ge at 2.38 Å, where P had 1 Ge at 2.29 Å.", "The remaining notes are on the crystal's structure and ground state.", "At its size, the gap in r²SCAN+rVV10 is typically 20 to 40% too narrow, by our tests, and can be under half the real one."], "on_the_method": {"known_error": "This sort of defect wasn't checked systematically, but donors' levels deeper than 0.1 eV were 0.3 eV from measured ones on average, and anion vacancies' 0.5 eV."}}, "run_times": {"this_property": ["Our DFT code, r²SCAN single point (20 atoms, 20 k-points): 18 s on 4 vCPUs (AMD EPYC).", "Our DFT code, r²SCAN single point (20 atoms, 72 k-points): 11 s on 16 vCPUs (AMD EPYC).", "Our DFT code, r²SCAN single point with band energies, 5 runs (20 atoms): from 12 s (36 k-points, bands at 4 k-points) to 28 s (40 k-points, bands at 103 k-points) on 16 vCPUs, summing to 95 s.", "Our DFT code, HSE06 single point with band energies (20 atoms, 36 k-points, bands at 2 k-points): 4.2 min on 32 vCPUs (Intel Xeon).", "Our DFT code, r²SCAN DFPT Γ-point phonons, permittivity and Born charges with their ground state (20 atoms, 40 k-points, further k-points of its own for the field's response): 3.3 min on 16 vCPUs (Intel Xeon).", "pydefect, finite-size charge corrections, 29 runs: 2 to 4 s each on 4 vCPUs, summing to 75 s.", "Its runs, timed or not, include those on the perfect crystal, and the semilocal search for the defect's structures."]}}